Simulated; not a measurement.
{"formula": "Mo3(PO4)4", "space_group": "P2_1/c", "property": "electric field gradients and quadrupole couplings", "method": {"name": "r²SCAN+U (U = 2.7 eV on Mo)", "program": "dft", "known_error": "In our tests on 74 crystals, none a known magnet or with a U, 83 quadrupole couplings lay typically 10% from the measured ones, but small ones can be far off, and in four salts with nearly degenerate d orbitals Fe's Mössbauer splittings were mostly 1.6 to 3 times too large."}, "notes": ["The gradients are for atoms at rest. Vzz is the tensor's principal value of largest size. A coupling is the size of eQVzz/h, for the isotope's tabulated quadrupole moment Q (Stone, IAEA, INDC(NDS)-0833, 2021). A site's number counts its element's sites in the structure's order.", "The gradients are those of the magnetic state, whose order, uneven filling of the orbitals or slight distortion can give a site a gradient or an asymmetry that the structure's symmetry forbids. Where it makes a site's atoms differ, the largest is given. An NQR line leaves out the hyperfine field of that order, which would split it.", "The remaining notes are on the crystal's structure and ground state.", "The gap in r²SCAN+U may be too narrow, but a U on Mo or W can also open a gap in a crystal that is really a metal.", "r²SCAN+U can choose the wrong magnetic order, or give one to a crystal that really has none."], "caution": "Some of these results are doubtful; see the notes after them.", "values": {"sites": {"Mo1": {"Vzz_1e21_V_per_m2": -5.55, "asymmetry": 0.74, "isotope": "95Mo", "quadrupole_coupling_size_MHz": 2.95, "highest_NQR_line_MHz": 0.816}, "Mo2": {"Vzz_1e21_V_per_m2": 24.1, "asymmetry": 0.68, "isotope": "95Mo", "quadrupole_coupling_size_MHz": 12.8, "highest_NQR_line_MHz": 3.57}, "P1": {"Vzz_1e21_V_per_m2": -1.61, "asymmetry": 0.67}, "P2": {"Vzz_1e21_V_per_m2": -2.81, "asymmetry": 0.7}, "O1": {"Vzz_1e21_V_per_m2": 10.5, "asymmetry": 0.24, "Vzz_axis": "towards a neighbouring P", "isotope": "17O", "quadrupole_coupling_size_MHz": 6.53, "highest_NQR_line_MHz": 1.94}, "O2": {"Vzz_1e21_V_per_m2": 9.62, "asymmetry": 0.84, "Vzz_axis": "towards a neighbouring P", "isotope": "17O", "quadrupole_coupling_size_MHz": 5.96, "highest_NQR_line_MHz": 1.62}, "O3": {"Vzz_1e21_V_per_m2": 11.1, "asymmetry": 0.44, "Vzz_axis": "towards a neighbouring P", "isotope": "17O", "quadrupole_coupling_size_MHz": 6.87, "highest_NQR_line_MHz": 1.99}, "O4": {"Vzz_1e21_V_per_m2": 10.1, "asymmetry": 0.24, "Vzz_axis": "at 13° to its shortest bond (to P)", "isotope": "17O", "quadrupole_coupling_size_MHz": 6.28, "highest_NQR_line_MHz": 1.86}, "O5": {"Vzz_1e21_V_per_m2": 9.62, "asymmetry": 0.05, "Vzz_axis": "at 12° to its shortest bond (to P)", "isotope": "17O", "quadrupole_coupling_size_MHz": 5.96, "highest_NQR_line_MHz": 1.79}, "O6": {"Vzz_1e21_V_per_m2": 10.7, "asymmetry": 0.36, "Vzz_axis": "towards a neighbouring P", "isotope": "17O", "quadrupole_coupling_size_MHz": 6.64, "highest_NQR_line_MHz": 1.95}, "O7": {"Vzz_1e21_V_per_m2": 10.2, "asymmetry": 0.36, "Vzz_axis": "towards a neighbouring P", "isotope": "17O", "quadrupole_coupling_size_MHz": 6.31, "highest_NQR_line_MHz": 1.85}, "O8": {"Vzz_1e21_V_per_m2": 9.7, "asymmetry": 0.34, "Vzz_axis": "at 21° to its shortest bond (to P)", "isotope": "17O", "quadrupole_coupling_size_MHz": 6.01, "highest_NQR_line_MHz": 1.76}}}, "structure": {"cell": {"a": 8.603, "b": 5.097, "c": 15.588, "beta": 117.56}, "sites": [["Mo", "2a", 0, 0, 0], ["Mo", "4e", 0.3117, 0.0509, 0.2977], ["P", "4e", 0.0367, 0.507, 0.1498], ["P", "4e", 0.4311, 0.0241, 0.1173], ["O", "4e", 0.0121, 0.6646, 0.9395], ["O", "4e", 0.0759, 0.7063, 0.633], ["O", "4e", 0.122, -0.0011, 0.3297], ["O", "4e", 0.1987, 0.0986, 0.7353], ["O", "4e", 0.2501, 0.0656, 0.0312], ["O", "4e", 0.4156, 0.0053, 0.2116], ["O", "4e", 0.4431, 0.7336, 0.3787], ["O", "4e", 0.5004, 0.75, 0.6043]], "relaxed_in": "r²SCAN+U (U = 2.7 eV on Mo)", "starting_structure": "a calculated one from the Alexandria database"}, "ground_state": {"method": "r²SCAN+U", "program": "dft", "energy_above_hull_meV_per_atom": 52, "magnetic_order": "ferromagnetic"}, "notes_on_the_results": {"notes": ["By Löwdin's projections, O1's p orbital along the axis of Vzz holds 1.53 electrons, and the two across it 1.77 each on average; O3's p orbital along the axis of Vzz holds 1.52 electrons, and the two across it 1.78 each on average; O6's p orbital along the axis of Vzz holds 1.53 electrons, and the two across it 1.77 each on average. These counts move charge from anions to cations, so they compare only between sites with like neighbours, and to about 0.03 electron. In our tests such counts followed large changes of a gradient, but not always those of about 10%.", "Where the asymmetry is near 1, Vzz's sign and axis say little.", "The remaining notes are on the crystal's structure and ground state.", "Learned potentials relaxed some other structures of this formula and put them higher, and DFT didn't calculate them, so one may still be lower.", "The electrons with a U may settle in several states, and this is the lowest that a search found in this cell."]}, "run_times": {"this_property": ["r²SCAN+U single point with electric field gradients (46 atoms, 80 k-points, spin-polarised): 80 s on 16 vCPUs (AMD EPYC).", "r²SCAN+U single point (46 atoms, 80 k-points, spin-polarised): 92 s on 16 vCPUs (AMD EPYC).", "Together these used 46 vCPU-minutes."]}}